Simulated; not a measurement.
{"material": "amorphous Ta₀.₉Sr₀.₁O₂.₃₅ on GaN", "family": "amorphous insulators on GaN and silicon carbide", "design": {"channel": "GaN", "host": "Ta", "guest": "Sr", "share": 0.1, "nitrogen": 0}, "what": "one periodic stack of amorphous Ta₀.₉Sr₀.₁O₂.₃₅ and GaN(0001), with two interfaces", "formula": "Ga120Sr3Ta28H18N120O82", "method": "Quenched from the melt with the learned potential PET-MAD, and partly relaxed in r²SCAN with the channel's inner planes held. The barriers use this stack's line-up, HSE06 edges for the channel, and dielectric-dependent PBE0 edges for the vibrating glass. The channel is two mirrored halves, whose backs are capped with hydrogen and face each other across a gap.", "check_against_measurements": {"summary": "Barriers for holes were compared with 18 photoemission values from three groups, mostly of simple oxides on GaN. A change of insulator within one group's values was 0.63 eV off, against 1.03 eV for predicting no change, but among the metal oxides alone it was hardly better than predicting no change. Barriers for electrons failed the same check (1.6 eV off, no better than no change), and oxynitrides, the interface's own dipole and the other properties are unchecked.", "properties": {"barrier for holes": {"bar": "missed, with an error in a change of 0.63 eV, where 0.5 was allowed and predicting no change gives 1.03", "least_change_taken_as_resolved": "0.65 eV"}}, "failed": {"barrier for electrons": "an error in a change of 1.63 eV, against a bar of 0.50 and 1.60 for predicting no change"}}, "known_limit": "Against 12 measured cases on GaN and SiC, ten of this method's conduction edges were within about 0.8 eV, as often high as low. MgO's was about 3 eV too low, and that of an oxide of Al and Ti 1.5 eV too high. So a change in the barrier for electrons between insulators was no better than predicting none.", "caveats": ["By our own rule, a cell is partly crystallised if its cations' strongest Bragg peak is over half a perfect crystal's. Glassy ones have 0.15 to 0.4 of it, and some lie between.", "The hybrid's gaps of these glasses can miss those of real films by about 2 eV either way. Silica's is 9.9 eV against a measured 8.9 (Afanas'ev and Stesmans, 2000), and MgO's barriers on GaN are 2.3 eV for holes and 0.1 for electrons, against a measured 1.2 and 2.8 (Supardan and colleagues, 2019)."], "against_photoemission": "This very pair wasn't compared. In the check's Ta₂O₅ on GaN, the insulator's conduction edge over the channel's valence edge is 0.78 eV above one group's measured value, and the barrier for holes is 0.44 eV above one group's measured value. This design may miss by another amount.", "quench_ps": 13.8, "partly_crystallised": false, "strongest_bragg_peak_of_the_cations": 0.37, "barriers_ev": {"electrons": 1.103, "holes": 1.476}, "r2scan_gap_at_one_k_point_ev": 2.358, "largest_force_left_ev_angstrom": 0.079, "structure_from_learned_potential": {"lattice_angstrom": [[9.567, 5.524, 0.0], [-9.567, 5.524, 0.0], [0.0, 0.0, 46.642]], "sites_fractional": [["Ga", 0.994, 0.5, 0.6016], ["Ga", 0.1612, 0.8345, 0.6002], ["Ga", 0.9946, 0.0007, 0.6043], ["Ga", 0.1619, 0.3349, 0.6006], ["Ga", 0.3316, 0.6701, 0.5993], ["Ga", 0.3269, 0.1638, 0.6021], ["Ga", 0.493, 0.4975, 0.6014], ["Ga", 0.6664, 0.8381, 0.6009], ["Ga", 0.4956, 0.0008, 0.6014], ["Ga", 0.6623, 0.3338, 0.6022], ["Ga", 0.832, 0.6671, 0.6019], ["Ga", 0.8337, 0.1693, 0.6013], ["N", 0.1618, 0.6667, 0.588], ["N", 0.33, 0.0, 0.5871], ["N", 0.161, 0.1671, 0.5886], ["N", 0.3292, 0.5011, 0.5867], ["N", 0.4989, 0.8363, 0.5875], ["N", 0.4948, 0.3309, 0.5886], ["N", 0.6625, 0.6662, 0.5892], ["N", 0.834, 0.0034, 0.5873], ["N", 0.6647, 0.168, 0.5888], ["N", 0.828, 0.4991, 0.5873], ["N", 0.9932, 0.8356, 0.5876], ["N", 0.9972, 0.3365, 0.5871], ["Ga", 0.1654, 0.6664, 0.5459], ["Ga", 0.3331, 0.0002, 0.5458], ["Ga", 0.1653, 0.166, 0.5465], ["Ga", 0.3327, 0.4997, 0.5455], ["Ga", 0.5004, 0.8342, 0.5457], ["Ga", 0.4992, 0.3326, 0.5463], ["Ga", 0.6664, 0.6666, 0.5465], ["Ga", 0.8347, 0.0008, 0.546], ["Ga", 0.6668, 0.1671, 0.5464], ["Ga", 0.8327, 0.4998, 0.5459], ["Ga", 0.9986, 0.8341, 0.5461], ["Ga", 0.9997, 0.3338, 0.5457], ["N", 0.0, 0.5, 0.5322], ["N", 0.1667, 0.8333, 0.5322], ["N", 0.0, 0.0, 0.5322], ["N", 0.1667, 0.3333, 0.5322], ["N", 0.3333, 0.6667, 0.5322], ["N", 0.3333, 0.1667, 0.5322], ["N", 0.5, 0.5, 0.5322], ["N", 0.6667, 0.8333, 0.5322], ["N", 0.5, 0.0, 0.5322], ["N", 0.6667, 0.3333, 0.5322], ["N", 0.8333, 0.6667, 0.5322], ["N", 0.8333, 0.1667, 0.5322], ["Ga", 0.0, 0.5, 0.4902], ["Ga", 0.1667, 0.8333, 0.4902], ["Ga", 0.0, 0.0, 0.4902], ["Ga", 0.1667, 0.3333, 0.4902], ["Ga", 0.3333, 0.6667, 0.4902], ["Ga", 0.3333, 0.1667, 0.4902], ["Ga", 0.5, 0.5, 0.4902], ["Ga", 0.6667, 0.8333, 0.4902], ["Ga", 0.5, 0.0, 0.4902], ["Ga", 0.6667, 0.3333, 0.4902], ["Ga", 0.8333, 0.6667, 0.4902], ["Ga", 0.8333, 0.1667, 0.4902], ["N", 0.1667, 0.6667, 0.4765], ["N", 0.3333, 1.0, 0.4765], ["N", 0.1667, 0.1667, 0.4765], ["N", 0.3333, 0.5, 0.4765], ["N", 0.5, 0.8333, 0.4765], ["N", 0.5, 0.3333, 0.4765], ["N", 0.6667, 0.6667, 0.4765], ["N", 0.8333, 1.0, 0.4765], ["N", 0.6667, 0.1667, 0.4765], ["N", 0.8333, 0.5, 0.4765], ["N", 0.0, 0.8333, 0.4765], ["N", 1.0, 0.3333, 0.4765], ["Ga", 0.1667, 0.6667, 0.4345], ["Ga", 0.3333, 1.0, 0.4345], ["Ga", 0.1667, 0.1667, 0.4345], ["Ga", 0.3333, 0.5, 0.4345], ["Ga", 0.5, 0.8333, 0.4345], ["Ga", 0.5, 0.3333, 0.4345], ["Ga", 0.6667, 0.6667, 0.4345], ["Ga", 0.8333, 1.0, 0.4345], ["Ga", 0.6667, 0.1667, 0.4345], ["Ga", 0.8333, 0.5, 0.4345], ["Ga", 0.0, 0.8333, 0.4345], ["Ga", 1.0, 0.3333, 0.4345], ["N", 0.0, 0.5, 0.4208], ["N", 0.1667, 0.8333, 0.4208], ["N", 0.0, 0.0, 0.4208], ["N", 0.1667, 0.3333, 0.4208], ["N", 0.3333, 0.6667, 0.4208], ["N", 0.3333, 0.1667, 0.4208], ["N", 0.5, 0.5, 0.4208], ["N", 0.6667, 0.8333, 0.4208], ["N", 0.5, 0.0, 0.4208], ["N", 0.6667, 0.3333, 0.4208], ["N", 0.8333, 0.6667, 0.4208], ["N", 0.8333, 0.1667, 0.4208], ["Ga", 0.0, 0.5, 0.3788], ["Ga", 0.1667, 0.8333, 0.3788], ["Ga", 0.0, 0.0, 0.3788], ["Ga", 0.1667, 0.3333, 0.3788], ["Ga", 0.3333, 0.6667, 0.3788], ["Ga", 0.3333, 0.1667, 0.3788], ["Ga", 0.5, 0.5, 0.3788], ["Ga", 0.6667, 0.8333, 0.3788], ["Ga", 0.5, 0.0, 0.3788], ["Ga", 0.6667, 0.3333, 0.3788], ["Ga", 0.8333, 0.6667, 0.3788], ["Ga", 0.8333, 0.1667, 0.3788], ["N", 0.1667, 0.6667, 0.3651], ["N", 0.3333, 1.0, 0.3651], ["N", 0.1667, 0.1667, 0.3651], ["N", 0.3333, 0.5, 0.3651], ["N", 0.5, 0.8333, 0.3651], ["N", 0.5, 0.3333, 0.3651], ["N", 0.6667, 0.6667, 0.3651], ["N", 0.8333, 1.0, 0.3651], ["N", 0.6667, 0.1667, 0.3651], ["N", 0.8333, 0.5, 0.3651], ["N", 0.0, 0.8333, 0.3651], ["N", 1.0, 0.3333, 0.3651], ["H", 0.3333, 1.0, 0.3432], ["H", 0.1667, 0.1667, 0.3432], ["H", 0.3333, 0.5, 0.3432], ["H", 0.5, 0.8333, 0.3432], ["H", 0.6667, 0.6667, 0.3432], ["H", 0.6667, 0.1667, 0.3432], ["H", 0.8333, 0.5, 0.3432], ["H", 0.0, 0.8333, 0.3432], ["H", 1.0, 0.3333, 0.3432], ["Ga", 0.0025, 0.5047, 0.0005], ["Ga", 0.1676, 0.8419, 0.0005], ["Ga", 0.0058, 0.005, 0.003], ["Ga", 0.1719, 0.3363, 0.9991], ["Ga", 0.336, 0.6767, 0.9976], ["Ga", 0.3398, 0.1739, 0.9997], ["Ga", 0.514, 0.5095, 0.9979], ["Ga", 0.6741, 0.8373, 0.999], ["Ga", 0.5042, 0.0066, 0.9997], ["Ga", 0.672, 0.3378, 0.0006], ["Ga", 0.8411, 0.6744, 0.0019], ["Ga", 0.8375, 0.1694, 0.001], ["N", 0.1684, 0.6722, 0.013], ["N", 0.338, 0.0066, 0.0138], ["N", 0.1757, 0.1749, 0.0143], ["N", 0.3408, 0.5088, 0.0104], ["N", 0.5053, 0.8388, 0.0122], ["N", 0.506, 0.3401, 0.0134], ["N", 0.6725, 0.6729, 0.0149], ["N", 0.837, 0.0046, 0.014], ["N", 0.6703, 0.1697, 0.014], ["N", 0.8364, 0.5034, 0.0142], ["N", 0.0056, 0.8392, 0.0161], ["N", 0.0059, 0.3379, 0.0134], ["Ga", 0.1672, 0.6675, 0.0552], ["Ga", 0.334, 0.0012, 0.0555], ["Ga", 0.1687, 0.1683, 0.0558], ["Ga", 0.3351, 0.5018, 0.0541], ["Ga", 0.5009, 0.8339, 0.0547], ["Ga", 0.5008, 0.3346, 0.0553], ["Ga", 0.667, 0.6673, 0.0558], ["Ga", 0.833, 0.9999, 0.0558], ["Ga", 0.6668, 0.1667, 0.0557], ["Ga", 0.8336, 0.5003, 0.0559], ["Ga", 0.0009, 0.8337, 0.0568], ["Ga", 0.0012, 0.3339, 0.0554], ["N", 0.0, 0.5, 0.0694], ["N", 0.1667, 0.8333, 0.0694], ["N", 0.0, 0.0, 0.0694], ["N", 0.1667, 0.3333, 0.0694], ["N", 0.3333, 0.6667, 0.0694], ["N", 0.3333, 0.1667, 0.0694], ["N", 0.5, 0.5, 0.0694], ["N", 0.6667, 0.8333, 0.0694], ["N", 0.5, 0.0, 0.0694], ["N", 0.6667, 0.3333, 0.0694], ["N", 0.8333, 0.6667, 0.0694], ["N", 0.8333, 0.1667, 0.0694], ["Ga", 0.0, 0.5, 0.1114], ["Ga", 0.1667, 0.8333, 0.1114], ["Ga", 0.0, 0.0, 0.1114], ["Ga", 0.1667, 0.3333, 0.1114], ["Ga", 0.3333, 0.6667, 0.1114], ["Ga", 0.3333, 0.1667, 0.1114], ["Ga", 0.5, 0.5, 0.1114], ["Ga", 0.6667, 0.8333, 0.1114], ["Ga", 0.5, 0.0, 0.1114], ["Ga", 0.6667, 0.3333, 0.1114], ["Ga", 0.8333, 0.6667, 0.1114], ["Ga", 0.8333, 0.1667, 0.1114], ["N", 0.1667, 0.6667, 0.1251], ["N", 0.3333, 1.0, 0.1251], ["N", 0.1667, 0.1667, 0.1251], ["N", 0.3333, 0.5, 0.1251], ["N", 0.5, 0.8333, 0.1251], ["N", 0.5, 0.3333, 0.1251], ["N", 0.6667, 0.6667, 0.1251], ["N", 0.8333, 1.0, 0.1251], ["N", 0.6667, 0.1667, 0.1251], ["N", 0.8333, 0.5, 0.1251], ["N", 0.0, 0.8333, 0.1251], ["N", 1.0, 0.3333, 0.1251], ["Ga", 0.1667, 0.6667, 0.1671], ["Ga", 0.3333, 1.0, 0.1671], ["Ga", 0.1667, 0.1667, 0.1671], ["Ga", 0.3333, 0.5, 0.1671], ["Ga", 0.5, 0.8333, 0.1671], ["Ga", 0.5, 0.3333, 0.1671], ["Ga", 0.6667, 0.6667, 0.1671], ["Ga", 0.8333, 1.0, 0.1671], ["Ga", 0.6667, 0.1667, 0.1671], ["Ga", 0.8333, 0.5, 0.1671], ["Ga", 0.0, 0.8333, 0.1671], ["Ga", 1.0, 0.3333, 0.1671], ["N", 0.0, 0.5, 0.1808], ["N", 0.1667, 0.8333, 0.1808], ["N", 0.0, 0.0, 0.1808], ["N", 0.1667, 0.3333, 0.1808], ["N", 0.3333, 0.6667, 0.1808], ["N", 0.3333, 0.1667, 0.1808], ["N", 0.5, 0.5, 0.1808], ["N", 0.6667, 0.8333, 0.1808], ["N", 0.5, 0.0, 0.1808], ["N", 0.6667, 0.3333, 0.1808], ["N", 0.8333, 0.6667, 0.1808], ["N", 0.8333, 0.1667, 0.1808], ["Ga", 0.0, 0.5, 0.2227], ["Ga", 0.1667, 0.8333, 0.2227], ["Ga", 0.0, 0.0, 0.2227], ["Ga", 0.1667, 0.3333, 0.2227], ["Ga", 0.3333, 0.6667, 0.2227], ["Ga", 0.3333, 0.1667, 0.2227], ["Ga", 0.5, 0.5, 0.2227], ["Ga", 0.6667, 0.8333, 0.2227], ["Ga", 0.5, 0.0, 0.2227], ["Ga", 0.6667, 0.3333, 0.2227], ["Ga", 0.8333, 0.6667, 0.2227], ["Ga", 0.8333, 0.1667, 0.2227], ["N", 0.1667, 0.6667, 0.2365], ["N", 0.3333, 1.0, 0.2365], ["N", 0.1667, 0.1667, 0.2365], ["N", 0.3333, 0.5, 0.2365], ["N", 0.5, 0.8333, 0.2365], ["N", 0.5, 0.3333, 0.2365], ["N", 0.6667, 0.6667, 0.2365], ["N", 0.8333, 1.0, 0.2365], ["N", 0.6667, 0.1667, 0.2365], ["N", 0.8333, 0.5, 0.2365], ["N", 0.0, 0.8333, 0.2365], ["N", 1.0, 0.3333, 0.2365], ["H", 0.3333, 1.0, 0.2583], ["H", 0.1667, 0.1667, 0.2583], ["H", 0.3333, 0.5, 0.2583], ["H", 0.5, 0.8333, 0.2583], ["H", 0.6667, 0.6667, 0.2583], ["H", 0.6667, 0.1667, 0.2583], ["H", 0.8333, 0.5, 0.2583], ["H", 0.0, 0.8333, 0.2583], ["H", 1.0, 0.3333, 0.2583], ["O", 0.9932, 0.6601, 0.8064], ["O", 0.4938, 0.0143, 0.8524], ["Ta", 0.4744, 0.884, 0.7708], ["Ta", 0.8041, 0.4852, 0.6636], ["O", 0.9021, 0.111, 0.7886], ["Ta", 0.8935, 0.5179, 0.7725], ["O", 0.6931, 0.8232, 0.9604], ["O", 0.2669, 0.1639, 0.7577], ["O", 0.8029, 0.3605, 0.7991], ["O", 0.5275, 0.3677, 0.9077], ["O", 0.5091, 0.4664, 0.7765], ["Ta", 0.4758, 0.9944, 0.6795], ["O", 0.1885, 0.8851, 0.9103], ["O", 0.8359, 0.6362, 0.6408], ["O", 0.6568, 0.66, 0.7346], ["O", 0.3194, 0.7274, 0.9596], ["O", 0.8685, 0.1807, 0.6403], ["O", 0.1562, 0.3651, 0.6403], ["O", 0.8309, 0.1781, 0.9609], ["Ta", 0.3412, 0.9541, 0.8756], ["O", 0.7571, 0.5581, 0.6987], ["O", 0.3877, 0.8356, 0.9014], ["O", 0.2795, 0.3379, 0.8791], ["O", 0.2018, 0.7889, 0.8532], ["O", 0.2562, 0.4093, 0.7801], ["Ta", 0.8055, 0.0042, 0.6679], ["O", 0.4398, 0.0819, 0.9101], ["Ta", 0.8687, 0.7526, 0.7174], ["Ta", 0.728, 0.4512, 0.8837], ["Ta", 0.7247, 0.692, 0.9404], ["O", 0.1669, 0.3185, 0.9596], ["O", 0.1425, 0.5258, 0.8202], ["O", 0.4474, 0.5875, 0.6923], ["Ta", 0.6305, 0.4622, 0.7435], ["O", 0.9951, 0.8381, 0.6892], ["O", 0.3983, 0.6799, 0.7475], ["O", 0.7158, 0.8284, 0.7879], ["O", 0.3418, 0.6704, 0.6394], ["Ta", 0.2427, 0.5611, 0.783], ["Ta", 0.3323, 0.875, 0.9386], ["O", 0.5838, 0.0417, 0.7926], ["O", 0.3803, 0.2063, 0.9599], ["O", 0.4558, 0.6292, 0.858], ["Ta", 0.1526, 0.9804, 0.6629], ["O", 0.4813, 0.0064, 0.6404], ["Ta", 0.194, 0.1817, 0.8513], ["Ta", 0.9927, 0.3356, 0.6692], ["O", 0.2211, 0.1187, 0.6968], ["O", 0.9618, 0.4751, 0.641], ["Ta", 0.175, 0.3194, 0.9204], ["O", 0.1646, 0.4825, 0.6863], ["Ta", 0.0703, 0.9494, 0.9319], ["O", 0.4432, 0.4753, 0.6396], ["O", 0.6172, 0.5137, 0.8633], ["O", 0.6614, 0.3009, 0.8537], ["Ta", 0.3248, 0.5213, 0.6594], ["Ta", 0.5435, 0.735, 0.7168], ["Ta", 0.8684, 0.3292, 0.9389], ["O", 0.6769, 0.051, 0.6819], ["Ta", 0.6554, 0.204, 0.821], ["O", 0.2655, 0.0699, 0.8639], ["Ta", 0.8058, 0.9647, 0.7632], ["O", 0.7322, 0.3054, 0.9094], ["O", 0.4855, 0.0192, 0.9596], ["O", 0.5239, 0.2699, 0.755], ["O", 0.2847, 0.1264, 0.6402], ["O", 0.9595, 0.1729, 0.6887], ["O", 0.8734, 0.7059, 0.9636], ["O", 0.7849, 0.5811, 0.9124], ["O", 0.4683, 0.3853, 0.7153], ["O", 0.775, 0.1384, 0.8362], ["O", 0.0709, 0.0587, 0.8221], ["Sr", 0.1909, 0.7116, 0.7165], ["O", 0.5816, 0.5346, 0.9606], ["O", 0.6344, 0.9281, 0.7432], ["O", 0.0321, 0.0137, 0.965], ["O", 0.6952, 0.8846, 0.6388], ["O", 0.3452, 0.9053, 0.7523], ["O", 0.1467, 0.1308, 0.9148], ["O", 0.496, 0.1472, 0.7024], ["O", 0.6024, 0.6808, 0.907], ["O", 0.7813, 0.8884, 0.8441], ["O", 0.2762, 0.9165, 0.6843], ["O", 0.0127, 0.3353, 0.9142], ["O", 0.9171, 0.9181, 0.7416], ["O", 0.7801, 0.4159, 0.7417], ["Ta", 0.0632, 0.6228, 0.8381], ["Ta", 0.3878, 0.2807, 0.7871], ["O", 0.7351, 0.8474, 0.6965], ["O", 0.4871, 0.2123, 0.8078], ["O", 0.6824, 0.3188, 0.9606], ["O", 0.8753, 0.3869, 0.6884], ["O", 0.9893, 0.9977, 0.6454], ["Ta", 0.3718, 0.1946, 0.7216], ["Sr", 0.6299, 0.6359, 0.8187], ["Sr", 0.6068, 0.8751, 0.8777], ["O", 0.6617, 0.3462, 0.6427], ["O", 0.7593, 0.5743, 0.7771], ["O", 0.9769, 0.4835, 0.9609], ["O", 0.9663, 0.6892, 0.7396], ["O", 0.452, 0.8258, 0.6975], ["O", 0.1322, 0.8391, 0.6382], ["Ta", 0.8985, 0.0634, 0.8308], ["O", 0.0866, 0.5457, 0.7623], ["O", 0.3367, 0.4951, 0.919], ["O", 0.0175, 0.1727, 0.8618], ["Ta", 0.5211, 0.2392, 0.9345], ["O", 0.181, 0.8803, 0.9611], ["Ta", 0.4664, 0.5226, 0.8862], ["O", 0.3168, 0.3032, 0.8234], ["O", 0.8959, 0.8558, 0.9168], ["O", 0.3864, 0.7399, 0.7992], ["O", 0.9137, 0.5351, 0.864]]}, "structure_after_r2scan": {"lattice_angstrom": [[9.567, 5.524, 0.0], [-9.567, 5.524, 0.0], [0.0, 0.0, 46.642]], "sites_fractional": [["Ga", 0.9965, 0.4975, 0.6006], ["Ga", 0.1625, 0.8317, 0.6004], ["Ga", 0.9963, 0.9973, 0.6045], ["Ga", 0.1634, 0.3327, 0.6], ["Ga", 0.3334, 0.6675, 0.5992], ["Ga", 0.328, 0.1614, 0.6027], ["Ga", 0.4941, 0.4939, 0.6004], ["Ga", 0.6677, 0.8358, 0.6015], ["Ga", 0.4973, 0.9993, 0.6018], ["Ga", 0.6638, 0.3313, 0.6019], ["Ga", 0.8336, 0.6645, 0.6009], ["Ga", 0.8353, 0.1668, 0.6014], ["N", 0.1642, 0.665, 0.5878], ["N", 0.3314, 0.9977, 0.5875], ["N", 0.1623, 0.1642, 0.5888], ["N", 0.3303, 0.499, 0.5862], ["N", 0.5008, 0.835, 0.5877], ["N", 0.4959, 0.327, 0.5882], ["N", 0.6636, 0.6644, 0.589], ["N", 0.8356, 0.0009, 0.5877], ["N", 0.6665, 0.1656, 0.5888], ["N", 0.8297, 0.4961, 0.5868], ["N", 0.9957, 0.8341, 0.5875], ["N", 0.9982, 0.3331, 0.5868], ["Ga", 0.1659, 0.6664, 0.5458], ["Ga", 0.3333, 0.0, 0.546], ["Ga", 0.1656, 0.1655, 0.5466], ["Ga", 0.3327, 0.4996, 0.5452], ["Ga", 0.5007, 0.8343, 0.5459], ["Ga", 0.4993, 0.3318, 0.5462], ["Ga", 0.6665, 0.6666, 0.5464], ["Ga", 0.8348, 0.0006, 0.5462], ["Ga", 0.667, 0.1668, 0.5465], ["Ga", 0.8327, 0.4993, 0.5456], ["Ga", 0.9992, 0.8342, 0.5461], ["Ga", 0.9997, 0.3333, 0.5455], ["N", 0.0, 0.5, 0.5322], ["N", 0.1667, 0.8333, 0.5322], ["N", 0.0, 0.0, 0.5322], ["N", 0.1667, 0.3333, 0.5322], ["N", 0.3333, 0.6667, 0.5322], ["N", 0.3333, 0.1667, 0.5322], ["N", 0.5, 0.5, 0.5322], ["N", 0.6667, 0.8333, 0.5322], ["N", 0.5, 0.0, 0.5322], ["N", 0.6667, 0.3333, 0.5322], ["N", 0.8333, 0.6667, 0.5322], ["N", 0.8333, 0.1667, 0.5322], ["Ga", 0.0, 0.5, 0.4902], ["Ga", 0.1667, 0.8333, 0.4902], ["Ga", 0.0, 0.0, 0.4902], ["Ga", 0.1667, 0.3333, 0.4902], ["Ga", 0.3333, 0.6667, 0.4902], ["Ga", 0.3333, 0.1667, 0.4902], ["Ga", 0.5, 0.5, 0.4902], ["Ga", 0.6667, 0.8333, 0.4902], ["Ga", 0.5, 0.0, 0.4902], ["Ga", 0.6667, 0.3333, 0.4902], ["Ga", 0.8333, 0.6667, 0.4902], ["Ga", 0.8333, 0.1667, 0.4902], ["N", 0.1667, 0.6667, 0.4765], ["N", 0.3333, 1.0, 0.4765], ["N", 0.1667, 0.1667, 0.4765], ["N", 0.3333, 0.5, 0.4765], ["N", 0.5, 0.8333, 0.4765], ["N", 0.5, 0.3333, 0.4765], ["N", 0.6667, 0.6667, 0.4765], ["N", 0.8333, 1.0, 0.4765], ["N", 0.6667, 0.1667, 0.4765], ["N", 0.8333, 0.5, 0.4765], ["N", 0.0, 0.8333, 0.4765], ["N", 1.0, 0.3333, 0.4765], ["Ga", 0.1667, 0.6667, 0.4345], ["Ga", 0.3333, 1.0, 0.4345], ["Ga", 0.1667, 0.1667, 0.4345], ["Ga", 0.3333, 0.5, 0.4345], ["Ga", 0.5, 0.8333, 0.4345], ["Ga", 0.5, 0.3333, 0.4345], ["Ga", 0.6667, 0.6667, 0.4345], ["Ga", 0.8333, 1.0, 0.4345], ["Ga", 0.6667, 0.1667, 0.4345], ["Ga", 0.8333, 0.5, 0.4345], ["Ga", 0.0, 0.8333, 0.4345], ["Ga", 1.0, 0.3333, 0.4345], ["N", 0.0, 0.5, 0.4208], ["N", 0.1667, 0.8333, 0.4208], ["N", 0.0, 0.0, 0.4208], ["N", 0.1667, 0.3333, 0.4208], ["N", 0.3333, 0.6667, 0.4208], ["N", 0.3333, 0.1667, 0.4208], ["N", 0.5, 0.5, 0.4208], ["N", 0.6667, 0.8333, 0.4208], ["N", 0.5, 0.0, 0.4208], ["N", 0.6667, 0.3333, 0.4208], ["N", 0.8333, 0.6667, 0.4208], ["N", 0.8333, 0.1667, 0.4208], ["Ga", 0.0, 0.5, 0.3788], ["Ga", 0.1667, 0.8333, 0.3788], ["Ga", 0.0, 0.0, 0.3788], ["Ga", 0.1667, 0.3333, 0.3788], ["Ga", 0.3333, 0.6667, 0.3788], ["Ga", 0.3333, 0.1667, 0.3788], ["Ga", 0.5, 0.5, 0.3788], ["Ga", 0.6667, 0.8333, 0.3788], ["Ga", 0.5, 0.0, 0.3788], ["Ga", 0.6667, 0.3333, 0.3788], ["Ga", 0.8333, 0.6667, 0.3788], ["Ga", 0.8333, 0.1667, 0.3788], ["N", 0.1667, 0.6667, 0.3651], ["N", 0.3333, 1.0, 0.3651], ["N", 0.1667, 0.1667, 0.3651], ["N", 0.3333, 0.5, 0.3651], ["N", 0.5, 0.8333, 0.3651], ["N", 0.5, 0.3333, 0.3651], ["N", 0.6667, 0.6667, 0.3651], ["N", 0.8333, 1.0, 0.3651], ["N", 0.6667, 0.1667, 0.3651], ["N", 0.8333, 0.5, 0.3651], ["N", 0.0, 0.8333, 0.3651], ["N", 1.0, 0.3333, 0.3651], ["H", 0.3333, 1.0, 0.3432], ["H", 0.1667, 0.1667, 0.3432], ["H", 0.3333, 0.5, 0.3432], ["H", 0.5, 0.8333, 0.3432], ["H", 0.6667, 0.6667, 0.3432], ["H", 0.6667, 0.1667, 0.3432], ["H", 0.8333, 0.5, 0.3432], ["H", 0.0, 0.8333, 0.3432], ["H", 1.0, 0.3333, 0.3432], ["Ga", 0.999, 0.4996, 0.0001], ["Ga", 0.1665, 0.8377, 0.002], ["Ga", 0.003, 0.0018, 0.0031], ["Ga", 0.1683, 0.3312, 0.9995], ["Ga", 0.3339, 0.6719, 0.9985], ["Ga", 0.3362, 0.1692, 0.001], ["Ga", 0.5117, 0.5044, 0.9986], ["Ga", 0.6708, 0.8324, 0.9985], ["Ga", 0.5017, 0.0026, 0.9999], ["Ga", 0.6684, 0.3344, 0.0008], ["Ga", 0.841, 0.6736, 0.9999], ["Ga", 0.8343, 0.1652, 0.0017], ["N", 0.1654, 0.6668, 0.0133], ["N", 0.3367, 0.0028, 0.0145], ["N", 0.1719, 0.1699, 0.0148], ["N", 0.3384, 0.5039, 0.0106], ["N", 0.5036, 0.8355, 0.0124], ["N", 0.5032, 0.3358, 0.0141], ["N", 0.6726, 0.67, 0.0144], ["N", 0.8332, 0.9996, 0.0141], ["N", 0.6676, 0.1666, 0.0143], ["N", 0.8342, 0.5022, 0.0134], ["N", 0.0028, 0.8354, 0.016], ["N", 0.003, 0.3343, 0.0136], ["Ga", 0.1664, 0.6664, 0.0554], ["Ga", 0.3341, 0.0007, 0.056], ["Ga", 0.1679, 0.1674, 0.0561], ["Ga", 0.3346, 0.5008, 0.0543], ["Ga", 0.501, 0.8338, 0.0548], ["Ga", 0.5006, 0.3342, 0.0556], ["Ga", 0.6677, 0.6673, 0.0555], ["Ga", 0.8323, 0.9991, 0.0558], ["Ga", 0.6662, 0.1664, 0.0559], ["Ga", 0.8333, 0.5008, 0.0554], ["Ga", 0.9998, 0.8328, 0.0567], ["Ga", 0.0007, 0.3336, 0.0556], ["N", 0.0, 0.5, 0.0694], ["N", 0.1667, 0.8333, 0.0694], ["N", 0.0, 0.0, 0.0694], ["N", 0.1667, 0.3333, 0.0694], ["N", 0.3333, 0.6667, 0.0694], ["N", 0.3333, 0.1667, 0.0694], ["N", 0.5, 0.5, 0.0694], ["N", 0.6667, 0.8333, 0.0694], ["N", 0.5, 0.0, 0.0694], ["N", 0.6667, 0.3333, 0.0694], ["N", 0.8333, 0.6667, 0.0694], ["N", 0.8333, 0.1667, 0.0694], ["Ga", 0.0, 0.5, 0.1114], ["Ga", 0.1667, 0.8333, 0.1114], ["Ga", 0.0, 0.0, 0.1114], ["Ga", 0.1667, 0.3333, 0.1114], ["Ga", 0.3333, 0.6667, 0.1114], ["Ga", 0.3333, 0.1667, 0.1114], ["Ga", 0.5, 0.5, 0.1114], ["Ga", 0.6667, 0.8333, 0.1114], ["Ga", 0.5, 0.0, 0.1114], ["Ga", 0.6667, 0.3333, 0.1114], ["Ga", 0.8333, 0.6667, 0.1114], ["Ga", 0.8333, 0.1667, 0.1114], ["N", 0.1667, 0.6667, 0.1251], ["N", 0.3333, 1.0, 0.1251], ["N", 0.1667, 0.1667, 0.1251], ["N", 0.3333, 0.5, 0.1251], ["N", 0.5, 0.8333, 0.1251], ["N", 0.5, 0.3333, 0.1251], ["N", 0.6667, 0.6667, 0.1251], ["N", 0.8333, 1.0, 0.1251], ["N", 0.6667, 0.1667, 0.1251], ["N", 0.8333, 0.5, 0.1251], ["N", 0.0, 0.8333, 0.1251], ["N", 1.0, 0.3333, 0.1251], ["Ga", 0.1667, 0.6667, 0.1671], ["Ga", 0.3333, 1.0, 0.1671], ["Ga", 0.1667, 0.1667, 0.1671], ["Ga", 0.3333, 0.5, 0.1671], ["Ga", 0.5, 0.8333, 0.1671], ["Ga", 0.5, 0.3333, 0.1671], ["Ga", 0.6667, 0.6667, 0.1671], ["Ga", 0.8333, 1.0, 0.1671], ["Ga", 0.6667, 0.1667, 0.1671], ["Ga", 0.8333, 0.5, 0.1671], ["Ga", 0.0, 0.8333, 0.1671], ["Ga", 1.0, 0.3333, 0.1671], ["N", 0.0, 0.5, 0.1808], ["N", 0.1667, 0.8333, 0.1808], ["N", 0.0, 0.0, 0.1808], ["N", 0.1667, 0.3333, 0.1808], ["N", 0.3333, 0.6667, 0.1808], ["N", 0.3333, 0.1667, 0.1808], ["N", 0.5, 0.5, 0.1808], ["N", 0.6667, 0.8333, 0.1808], ["N", 0.5, 0.0, 0.1808], ["N", 0.6667, 0.3333, 0.1808], ["N", 0.8333, 0.6667, 0.1808], ["N", 0.8333, 0.1667, 0.1808], ["Ga", 0.0, 0.5, 0.2227], ["Ga", 0.1667, 0.8333, 0.2227], ["Ga", 0.0, 0.0, 0.2227], ["Ga", 0.1667, 0.3333, 0.2227], ["Ga", 0.3333, 0.6667, 0.2227], ["Ga", 0.3333, 0.1667, 0.2227], ["Ga", 0.5, 0.5, 0.2227], ["Ga", 0.6667, 0.8333, 0.2227], ["Ga", 0.5, 0.0, 0.2227], ["Ga", 0.6667, 0.3333, 0.2227], ["Ga", 0.8333, 0.6667, 0.2227], ["Ga", 0.8333, 0.1667, 0.2227], ["N", 0.1667, 0.6667, 0.2365], ["N", 0.3333, 1.0, 0.2365], ["N", 0.1667, 0.1667, 0.2365], ["N", 0.3333, 0.5, 0.2365], ["N", 0.5, 0.8333, 0.2365], ["N", 0.5, 0.3333, 0.2365], ["N", 0.6667, 0.6667, 0.2365], ["N", 0.8333, 1.0, 0.2365], ["N", 0.6667, 0.1667, 0.2365], ["N", 0.8333, 0.5, 0.2365], ["N", 0.0, 0.8333, 0.2365], ["N", 1.0, 0.3333, 0.2365], ["H", 0.3333, 1.0, 0.2583], ["H", 0.1667, 0.1667, 0.2583], ["H", 0.3333, 0.5, 0.2583], ["H", 0.5, 0.8333, 0.2583], ["H", 0.6667, 0.6667, 0.2583], ["H", 0.6667, 0.1667, 0.2583], ["H", 0.8333, 0.5, 0.2583], ["H", 0.0, 0.8333, 0.2583], ["H", 1.0, 0.3333, 0.2583], ["O", 0.966, 0.5969, 0.8103], ["O", 0.4581, 0.9808, 0.8532], ["Ta", 0.4537, 0.8217, 0.7709], ["Ta", 0.8166, 0.4841, 0.6615], ["O", 0.869, 0.072, 0.7919], ["Ta", 0.8515, 0.4662, 0.7753], ["O", 0.6766, 0.8035, 0.9599], ["O", 0.24, 0.1256, 0.758], ["O", 0.7481, 0.3009, 0.7981], ["O", 0.5009, 0.3273, 0.9091], ["O", 0.4745, 0.4388, 0.7823], ["Ta", 0.4812, 0.9887, 0.6801], ["O", 0.1573, 0.8454, 0.912], ["O", 0.8443, 0.6346, 0.6391], ["O", 0.6598, 0.6382, 0.7336], ["O", 0.3155, 0.7173, 0.9607], ["O", 0.8708, 0.1751, 0.6405], ["O", 0.1577, 0.3581, 0.6397], ["O", 0.8194, 0.1627, 0.9617], ["Ta", 0.3032, 0.9112, 0.8767], ["O", 0.7818, 0.567, 0.6945], ["O", 0.3616, 0.8036, 0.9025], ["O", 0.253, 0.3077, 0.8811], ["O", 0.1723, 0.7403, 0.856], ["O", 0.2088, 0.3358, 0.7836], ["Ta", 0.8127, 0.9995, 0.6683], ["O", 0.4063, 0.0451, 0.9114], ["Ta", 0.875, 0.7284, 0.7198], ["Ta", 0.6894, 0.4078, 0.8855], ["Ta", 0.7075, 0.6732, 0.9389], ["O", 0.1452, 0.2908, 0.961], ["O", 0.0968, 0.4482, 0.8306], ["O", 0.4705, 0.5832, 0.6882], ["Ta", 0.5965, 0.4508, 0.7505], ["O", 0.0151, 0.8345, 0.6946], ["O", 0.4312, 0.6667, 0.7433], ["O", 0.6491, 0.7881, 0.7877], ["O", 0.347, 0.6615, 0.639], ["Ta", 0.173, 0.4724, 0.7926], ["Ta", 0.3155, 0.8574, 0.9392], ["O", 0.539, 0.9751, 0.7963], ["O", 0.3688, 0.1907, 0.9615], ["O", 0.4257, 0.5997, 0.8597], ["Ta", 0.1541, 0.9701, 0.6635], ["O", 0.4896, 0.0072, 0.641], ["Ta", 0.1654, 0.1462, 0.8536], ["Ta", 0.0007, 0.3307, 0.6689], ["O", 0.2228, 0.1109, 0.6967], ["O", 0.9724, 0.472, 0.6401], ["Ta", 0.1516, 0.2856, 0.9218], ["O", 0.176, 0.4732, 0.6864], ["Ta", 0.0377, 0.9109, 0.9338], ["O", 0.4392, 0.4567, 0.6379], ["O", 0.5839, 0.4775, 0.865], ["O", 0.6289, 0.266, 0.8535], ["Ta", 0.3313, 0.5121, 0.6586], ["Ta", 0.5568, 0.7331, 0.7126], ["Ta", 0.8524, 0.3107, 0.9395], ["O", 0.6816, 0.0433, 0.683], ["Ta", 0.6001, 0.1454, 0.8228], ["O", 0.2266, 0.0242, 0.8656], ["Ta", 0.7778, 0.9272, 0.7657], ["O", 0.7042, 0.2665, 0.9106], ["O", 0.4764, 0.0091, 0.9596], ["O", 0.4937, 0.2489, 0.7598], ["O", 0.2837, 0.1162, 0.6406], ["O", 0.9666, 0.1684, 0.6884], ["O", 0.8761, 0.7093, 0.961], ["O", 0.756, 0.5482, 0.9127], ["O", 0.454, 0.3708, 0.7189], ["O", 0.7349, 0.0943, 0.8395], ["O", 0.0448, 0.032, 0.8239], ["Sr", 0.1834, 0.6929, 0.7136], ["O", 0.5798, 0.5199, 0.9618], ["O", 0.631, 0.9188, 0.7427], ["O", 0.0097, 0.9949, 0.965], ["O", 0.6984, 0.8776, 0.6396], ["O", 0.3312, 0.8504, 0.7519], ["O", 0.1227, 0.0961, 0.9161], ["O", 0.4921, 0.1319, 0.7057], ["O", 0.5774, 0.652, 0.9075], ["O", 0.7577, 0.8539, 0.8456], ["O", 0.2814, 0.9078, 0.684], ["O", 0.9943, 0.3103, 0.915], ["O", 0.8937, 0.8725, 0.7487], ["O", 0.7381, 0.4, 0.7426], ["Ta", 0.0299, 0.5683, 0.8436], ["Ta", 0.3484, 0.2403, 0.7887], ["O", 0.7549, 0.8483, 0.6973], ["O", 0.4372, 0.1548, 0.8092], ["O", 0.6701, 0.3026, 0.9613], ["O", 0.8914, 0.3917, 0.6883], ["O", 0.9903, 0.987, 0.6461], ["Ta", 0.3639, 0.1773, 0.7234], ["Sr", 0.6134, 0.6121, 0.8215], ["Sr", 0.5812, 0.8468, 0.8789], ["O", 0.6675, 0.3421, 0.6422], ["O", 0.7368, 0.5458, 0.7835], ["O", 0.9639, 0.4673, 0.9608], ["O", 0.958, 0.6532, 0.7428], ["O", 0.4524, 0.8128, 0.6951], ["O", 0.1339, 0.829, 0.6387], ["Ta", 0.8678, 0.0334, 0.8337], ["O", 0.0327, 0.4642, 0.7687], ["O", 0.3167, 0.4617, 0.9214], ["O", 0.9901, 0.1433, 0.8642], ["Ta", 0.5026, 0.2037, 0.9365], ["O", 0.1727, 0.869, 0.9627], ["Ta", 0.4364, 0.49, 0.8872], ["O", 0.2987, 0.2696, 0.828], ["O", 0.8691, 0.8334, 0.9151], ["O", 0.3274, 0.6541, 0.7944], ["O", 0.881, 0.4899, 0.8687]]}, "definitions": "The barrier for holes is the channel's valence edge less the insulator's, and that for electrons is the insulator's conduction edge less the channel's. By our own rule, the glass's valence edge passes over one filled level for every 20 anions, which in oxides usually puts it 0.2 to 0.7 eV under the highest, and with nitrogen can put it further. Its conduction edge passes over up to as many empty levels that are spread over fewer than ten atoms.", "run_times": ["r²SCAN and HSE06 on the channel's crystal (4 atoms): 11 s on 16 vCPUs (Intel Xeon).", "melt, quench and vibrations of the glass with PET-MAD, 6 runs (97 atoms): 2,061 to 2,220 s each on 4 vCPUs (AMD EPYC).", "r²SCAN relaxation of the glass in the DFT code, 6 runs (97 atoms): 237 to 556 s each on 16 vCPUs (AMD EPYC, Intel Xeon).", "levels of the glass in the DFT code, once with HSE06 and twice with dielectric-dependent PBE0, 6 runs (97 atoms): 220 to 418 s each on 16 vCPUs (AMD EPYC, Intel Xeon).", "melt and quench of the insulator on the channel with PET-MAD, 10 runs (281 atoms): 692 to 2,181 s each on 16 vCPUs (AMD EPYC, Intel Xeon).", "r²SCAN relaxation of the stack in the DFT code, 10 runs (371 atoms): 434 to 708 s each on 16 vCPUs (AMD EPYC, Intel Xeon)."]}